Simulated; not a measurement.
{"formula": "Hf2Pt", "space_group": "I4/mmm", "property": "relaxed structure and formation energy", "method": {"name": "r²SCAN", "program": "our DFT code", "known_error": "On alloys and other crystals with few anions or none in our tests, it missed measured formation enthalpies by 0.05 eV per atom and volumes by 1.5% on average. Its competing phases and elements may have used any of our builds. Put on one zero, their energies agreed within 0.13 meV per atom in nine of ten, but about one magnetic run in fifty ended in another state."}, "notes": ["A learned potential took the relaxation's first steps, and DFT finished it. No distortion of lower symmetry was looked for, except any that an order of spins or orbitals brings, so the crystal may be unstable against one.", "The values with spin–orbit coupling rest on a further run, with no atom moved. All the others leave it out. In our tests on six compounds, our DFT code and VASP differed by 0.01 eV per atom on average in the coupling's effect on the formation energy.", "The hull is built from a list of measured and predicted phases of these elements, in the same method. Most of those were relaxed by a learned potential and then loosely by DFT, which in a few left the potential's cell as it was.", "In our tests the cohesive energies of 22 transition metals missed by 0.4 eV per atom on average, and a compound carries its elements' errors in proportion.", "The states at the Fermi level are averaged over about 0.1 eV.", "The formation energy is relative to hcp Hf and fcc Pt."], "structure": {"cell": {"a": 3.303, "c": 10.575}, "sites": [["Hf", "4e", 0, 0, 0.3428], ["Pt", "2a", 0, 0, 0]], "relaxed_in": "r²SCAN", "before_relaxation": {"source": "a calculated one from the Open Quantum Materials Database", "space_group": "I4/mmm", "cell": {"a": 3.314, "c": 10.566}, "sites": [["Hf", "4e", 0, 0, 0.3428], ["Pt", "2a", 0, 0, 0]]}}, "values": {"formation_energy_eV_per_atom": -0.802, "energy_above_hull_meV_per_atom": 44, "cohesive_energy_eV_per_atom": 6.94, "band_gap_eV": 0.0, "states_at_fermi_level_per_eV_per_atom": 0.47, "unenhanced_sommerfeld_coefficient_mJ_per_K2_per_mol_of_atoms": 1.1, "density_g_per_cm3": 15.89, "volume_Å3_per_atom": 19.23, "magnetic_order": "none", "formation_energy_with_spin_orbit_eV_per_atom": -0.792, "band_gap_with_spin_orbit_eV": 0.0, "states_at_fermi_level_with_spin_orbit_per_eV_per_atom": 0.48, "dimensions_of_bonding": 3, "is_polar": false, "nearest_neighbours_Å": {"Hf–Pt": 2.87}, "neighbours": {"Hf": "4 Pt at 2.87 Å and 9 Hf (4 at 3.05, 4 at 3.30 and 1 at 3.32 Å)", "Pt": "8 Hf at 2.87 Å and 4 Pt at 3.30 Å"}, "lowest_mixture_of_other_formulas": [{"formula": "Hf3Pt", "space_group": "I-42m", "share_of_atoms": 0.667, "formation_energy_eV_per_atom": -0.614, "structure_is_from": "OQMD"}, {"formula": "HfPt", "space_group": "Cmcm", "share_of_atoms": 0.333, "formation_energy_eV_per_atom": -1.221, "structure_is_from": "the Materials Project"}], "energy_above_that_mixture_meV_per_atom": 14}, "notes_on_the_results": {"notes": ["The crystal lies 44 meV per atom above another structure of this formula, one built by analogy with a form of Zr₂Pt, in space group Fd-3m. That structure has a formation energy of −0.846 eV per atom and 20.1 Å³ per atom, and is listed with 24 atoms in its primitive cell. On its own mesh of k-points, that structure's gap is 0.1 eV in r²SCAN (a full calculation, which looks between those k-points, may find it up to 1 eV narrower, or closed).", "The relaxed crystal is itself among the listed phases, one built by analogy with a form of Hf₂Pd.", "No lower state came from starting with parallel spins."]}, "run_times": {"relaxation_and_ground_state": ["The learned potential PET-MAD, first guess at the structure, which DFT may not use (3 atoms): 11 s on 4 vCPUs (AMD EPYC).", "Our DFT code, r²SCAN single point, 4 runs (3 atoms): from 7 s (147 k-points, spin-polarised) to 11 s (576 k-points, spin-polarised, light settings) on 4 vCPUs (Intel Xeon), summing to 36 s.", "Our DFT code, r²SCAN relaxation (3 atoms, 800 k-points, 5 steps): 11 s on 4 vCPUs (Intel Xeon).", "Our DFT code, r²SCAN relaxation (3 atoms, 4,000 k-points, 6 steps): 12 s on 16 vCPUs (Intel Xeon).", "Our DFT code, r²SCAN single point with band energies (3 atoms, 800 k-points, bands at 348 k-points): 17 s on 4 vCPUs (Intel Xeon).", "Our DFT code, r²SCAN single point with density of states (3 atoms, 3,087 k-points): 24 s on 4 vCPUs (Intel Xeon).", "Our DFT code, r²SCAN+SOC single point with density of states (3 atoms, 3,087 k-points): 16 s on 16 vCPUs (Intel Xeon).", "Together these used 14 vCPU-minutes."]}}